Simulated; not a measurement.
{"material": "amorphous Si₈₄Sr₁₆ oxide", "family": "silicate glasses and oxynitrides", "design": {"base": "Si", "second": "Sr", "second_percent": 16, "third": null, "third_percent": 0, "fourth": null, "fourth_percent": 0, "nitrogen": 0}, "nominal_atomic_percent": {"O": 64.79, "Si": 29.58, "Sr": 5.63}, "method": "The learned potential PET-MAD-S 1.6 cooled 6 melts of about 100 atoms (starting temperature 4000 to 4400 K) at 88 to 97 K/ps, with its pressure corrected to DFT's, to 45% of their starting temperature, and then to 300 K in a few ps. r²SCAN+rVV10 then relaxed each glass's atoms and volume at 0 K. Springs kept the hot anions from pairing. So fast a quench leaves more disorder than a real glass has, and the composition may really crystallise or unmix. VASP then calculated the cells in r²SCAN+rVV10 at one k-point, without spin. A cell counts as relaxed if no force is over 0.15 eV/Å. A learned potential proposes how the ions follow a strain or a field, and directions in which it slides are pinned. That can leave one cell's modulus a fifth too high. The moduli are Voigt's averages, an upper bound. Neighbours are counted within 1.32 times the cation's usual distance to its three nearest anions, and their means are over the cations. The mean bond length averages each kind of bond's median. The formation energy is from the elements' crystals and molecules, whose runs had their own cutoff and k-meshes, with no correction. The electrons' responses are plain r²SCAN's. The spectrum is of independent electrons on a finer mesh, with the empty bands raised by HSE06's shift. Tauc's line is fitted where α is 30,000 to 200,000 per cm, and no gap is given where it ends well below the cells' lowest transitions. The index is at 633 nm, from ε∞ in a finite field, with that spectrum's dispersion.", "check_against_measurements": {"summary": "Against measurements on dense films and bulk glasses of oxides and oxynitrides, this method's mean error, and its root-mean-square error in a change, were: density 1% low and 5% (45 cases); Young's modulus 18% low and 21% (29 cases); index 1% high and 3% (34 cases); dielectric constant κ 3% low and 37% (76 cases); Tauc gap 13% low and 23% (31 cases, and 1 with no value). Over amorphous materials of all sorts, they were 1% high and 2% for 50 bond lengths, and 1% high and 13% for 53 coordination numbers. No formation energy or thermal conductivity was compared.", "properties": {"density": {"bar": "met", "least_change_taken_as_resolved": "12%"}, "Young's modulus": {"bar": "missed, with an error in a change of 21% (23% among films), against a bar of 11% and 64% for predicting no change", "least_change_taken_as_resolved": "26%"}, "refractive index": {"bar": "missed, with an error in a change of 4.1% among films, against a bar of 3.5% and 19% for predicting no change", "least_change_taken_as_resolved": "7%"}, "dielectric constant κ": {"bar": "missed, with an error in a change of 37% (45% among films), against a bar of 15% and 90% for predicting no change", "least_change_taken_as_resolved": "57%"}, "Tauc gap": {"bar": "missed, with an error in a change of 23%, against a bar of 9% and 39% for predicting no change", "least_change_taken_as_resolved": "26%"}, "mean bond length": {"bar": "missed, with an error in a change of 2.7% among films, against a bar of 2% and 22% for predicting no change", "least_change_taken_as_resolved": "4%"}, "mean coordination number": {"bar": "missed, with an error in a change of 13% (15% among films), against a bar of 10% and 69% for predicting no change", "least_change_taken_as_resolved": "17%"}}}, "density_g_per_cm3": {"mean": 2.681, "standard_error": 0.026, "cells": 6}, "youngs_modulus_gpa": {"mean": 61.073, "standard_error": 2.787, "cells": 6}, "refractive_index": {"mean": 1.533, "standard_error": 0.003, "cells": 4}, "static_dielectric_constant": {"mean": 5.723, "standard_error": 0.161, "cells": 4}, "tauc_gap_ev": {"mean": 6.63, "standard_error": 0.079, "cells": 4}, "mean_coordination": {"mean": 4.34, "standard_error": 0.022, "cells": 6}, "mean_bond_length_angstrom": {"mean": 1.846, "standard_error": 0.007, "cells": 6}, "formation_energy_ev_per_atom": {"mean": -3.035, "standard_error": 0.007, "cells": 6}, "reuss_lower_bound_on_youngs_modulus_gpa": 53.084, "neighbours": {"O": {"Si": {"number": 1.828, "median_distance_angstrom": 1.624}, "Sr": {"number": 0.531, "median_distance_angstrom": 2.613}}, "Si": {"O": {"number": 4.006, "median_distance_angstrom": 1.624}}, "Sr": {"O": {"number": 6.088, "median_distance_angstrom": 2.613}}}, "spectrum": {"note": "Near and below the gap it includes the defect states that so fast a quench leaves.", "photon_energy_ev": [5.6, 6.1, 6.6, 7.1, 7.6, 8.1, 8.6, 9.1, 9.6], "epsilon_2": [0.006, 0.023, 0.05, 0.086, 0.17, 0.298, 0.52, 0.834, 1.101]}, "notes_on_the_results": {"remarks": ["HSE06's highest filled and lowest empty levels at Γ, which may be a defect's, lie 5.27, 5.46, 5.55, 5.32 eV apart in the cells. It puts the six levels on each side of the gap 1.07 eV further apart, on average, than r²SCAN does.", "Tauc's line is fitted to the cells' mean r²SCAN spectrum of independent electrons, raised by that much, where α is 30,000 to 200,000 cm⁻¹. α first reaches 10,000 cm⁻¹ at 6.60 eV and 100,000 cm⁻¹ at 8.45 eV.", "The cells' own indices are 1.530, 1.529, 1.541, 1.531, and those cells' mean density is 2.715 g/cm³."]}, "run_times": ["melt and quench on the learned potential PET-MAD-S 1.6 (with VASP's single points, to correct its pressure), 6 runs (99 to 102 atoms): 6,354 to 8,133 s each on 4 vCPUs (AMD EPYC).", "r²SCAN+rVV10 relaxation in VASP, 6 runs (99 to 102 atoms): 278 to 2,191 s each on 16 vCPUs (AMD EPYC, Intel Xeon).", "r²SCAN response to a field in VASP, 4 runs (99 to 102 atoms): 876 to 2,063 s each on 16 vCPUs (AMD EPYC, Intel Xeon).", "r²SCAN+rVV10 force constants in VASP, 4 runs (99 to 102 atoms): 522 to 1,499 s each on 16 vCPUs (AMD EPYC).", "r²SCAN+rVV10 elastic constants in VASP, 6 runs (99 to 102 atoms): 697 to 1,445 s each on 16 vCPUs (AMD EPYC, Intel Xeon).", "HSE06 levels in VASP, 4 runs (99 to 102 atoms): 165 to 234 s each on 16 vCPUs (AMD EPYC).", "r²SCAN optical spectrum in VASP, 4 runs (99 to 102 atoms): 609 to 778 s each on 16 vCPUs (AMD EPYC).", "r²SCAN response to a field in VASP (again, by damped steps, as the Born charges had missed their sum rule), 2 runs (99 to 102 atoms): 2,618 to 2,624 s each on 16 vCPUs (AMD EPYC)."]}